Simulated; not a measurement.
{"formula": "La2NiGe2", "space_group": "C2/m", "property": "orbital make-up of the electronic states", "method": {"name": "r²SCAN, with Löwdin's projections of the states", "program": "our DFT code", "known_error": "In our tests on 61 crystals, our DFT code and VASP agreed within 0.05 eV on a centre and 1 point on a share nine times in ten, but another choice of orbitals often changes a share by 10 to 60% of itself, and typically moves a centre by 0.1 eV, or by 0.3 for an early metal's d and 0.7 for a metal's p."}, "notes": ["Our DFT code projects the states on free atoms' orbitals, made orthogonal by Löwdin's method, and our own script averages over energy, so counts and shares are approximate.", "A shell's centre is the mean energy of the middle 80% of its filled states, over all its element's atoms, and its marks are the means around their 10% and 90% points. Its count includes its share of the bonds, so a formally empty shell has one too.", "Energies are from the Fermi level, and states are counted down to −12 eV, or −17 for La 5d, Ge 4s and Ge 4p. A shell may have gaps between its marks, so its centre is a mean and needn't be a level. Weight in a distant band can pull a mark far out, and the centre too.", "Densities of states are of both spins, and are converged to about 5%, except beside narrow peaks and in dips. Those at the Fermi level are averaged over about 0.1 eV, so beside a steep edge they take in its tail.", "The rest of the states lies in shells that aren't named, such as most elements' outer s, or in no orbital, as between the atoms. Most metals' empty p shells aren't projected on, so their neighbours' counts and shares take in part of that weight.", "The d shell of La is wide enough to take in part of the neighbours' states, so its weight in the filled states and at the Fermi level can be too high.", "The f shell of La is empty in the free atom, so its count is mixed in from other states, and its weight in the filled states and at the Fermi level depends much on the projection."], "structure": {"cell": {"a": 11.19, "b": 4.272, "c": 11.079, "beta": 117.86}, "sites": [["La", "4i", 0.103, 0, 0.3968], ["La", "4i", 0.2924, 0, 0.8589], ["Ni", "4i", 0.4532, 0, 0.1948], ["Ge", "4i", 0.0425, 0, 0.9112], ["Ge", "4i", 0.3901, 0, 0.3813]], "relaxed_in": "r²SCAN", "starting_structure": "a calculated one from the Alexandria database"}, "values": {"filled_shells": {"La 5d": {"electrons_per_atom": 2.1, "centre_eV": -2.25, "lower_mark_eV": -7.0, "upper_mark_eV": -0.4}, "La 4f": {"electrons_per_atom": 0.2, "centre_eV": -1.53, "lower_mark_eV": -4.4, "upper_mark_eV": -0.3}, "Ni 3d": {"electrons_per_atom": 8.9, "centre_eV": -1.83, "lower_mark_eV": -2.8, "upper_mark_eV": -0.9}, "Ge 4s": {"electrons_per_atom": 1.3, "centre_eV": -8.42, "lower_mark_eV": -9.7, "upper_mark_eV": -5.7}, "Ge 4p": {"electrons_per_atom": 2.9, "centre_eV": -2.34, "lower_mark_eV": -4.7, "upper_mark_eV": -0.7}}, "states_at_the_fermi_level_per_eV_per_atom": 0.37, "mean_states_per_eV_per_atom_in_ranges_from_the_fermi_level": {"−1.5 to 0 eV": 0.83, "−0.3 to 0 eV": 0.36, "0 to 0.3 eV": 0.67, "0 to 1.5 eV": 0.6}, "shares_at_the_fermi_level_percent": {"La 5d": 57, "Ni 3d": 16, "Ge 4p": 14, "La 4f": 5, "Ge 4s": 1, "the rest": 8}, "states_at_the_fermi_level_per_eV_per_atom_of_its_element": {"La 5d": 0.52, "La 4f": 0.044, "Ni 3d": 0.3, "Ge 4s": 0.009, "Ge 4p": 0.13}}, "ground_state": {"method": "r²SCAN", "program": "our DFT code", "energy_above_hull_meV_per_atom": 23, "magnetic_order": "none"}, "notes_on_the_results": {"notes": ["Within 1.5 eV of the Fermi level the density of states, per eV and atom and averaged over about 0.1 eV, is highest (1.42) at the lower end of that range. Within 1.5 eV of the Fermi level it is lowest (0.27) at +1.20 eV."]}, "run_times": {"this_property": ["Our DFT code, r²SCAN single point with density of states (10 atoms, 9×9×9 k-mesh, 17×17×17 k-mesh for the density of states): 4.0 min on 16 vCPUs (Intel Xeon)."]}}